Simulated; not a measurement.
{"formula": "PtC10N2H8Br2Cl2", "space_group": "P-1", "property": "orbital make-up of the electronic states", "method": {"name": "r²SCAN+rVV10, with Löwdin's projections of the states", "program": "our DFT code", "known_error": "In our tests on 61 crystals, our DFT code and VASP agreed within 0.05 eV on a centre and 1 point on a share nine times in ten, but another choice of orbitals often changes a share by 10 to 60% of itself, and typically moves a centre by 0.1 eV, or by 0.3 for an early metal's d and 0.7 for a metal's p."}, "notes": ["Our DFT code projects the states on free atoms' orbitals, made orthogonal by Löwdin's method, and our own script averages over energy, so counts and shares are approximate.", "A shell's centre is the mean energy of the middle 80% of its filled states, over all its element's atoms, and its marks are the means around their 10% and 90% points. Its count includes its share of the bonds, so a formally empty shell has one too.", "Energies are from the valence-band top, and states are counted down to −12 eV. A shell may have gaps between its marks, so its centre is a mean and needn't be a level. Weight in a distant band can pull a mark far out, and the centre too.", "The shares of the highest filled and the lowest empty state are means over any states that are degenerate with them. Those within 0.3 eV can differ, since a flatter band nearby can outweigh that state.", "The rest of the states lies in shells that aren't named, such as most elements' outer s, or in no orbital, as between the atoms. Most metals' empty p shells aren't projected on, so their neighbours' counts and shares take in part of that weight.", "These states are calculated without spin–orbit coupling, which would split Br 4p and Pt 5d.", "The remaining notes are on the crystal's structure and ground state.", "In a crystal of molecules, the gap in r²SCAN+rVV10 was typically 35 to 45% narrower than by G₀W₀ in our tests.", "With spin–orbit coupling a gap in r²SCAN+rVV10 is usually too narrow, so it needn't be nearer the real one than the gap without."], "caution": "Some of these results are doubtful; see the notes after them.", "structure": {"cell": {"a": 3.891, "b": 8.312, "c": 10.11, "alpha": 89.06, "beta": 81.56, "gamma": 78.19}, "sites": [["N", "2i", 0.0379, 0.8256, 0.1397], ["H", "2i", 0.0602, 0.5647, 0.8156], ["H", "2i", 0.1288, 0.3328, 0.9795], ["H", "2i", 0.1468, 0.4813, 0.3987], ["H", "2i", 0.1913, 0.9755, 0.272], ["Pt", "1a", 0, 0, 0], ["C", "2i", 0.0013, 0.5527, 0.2061], ["C", "2i", 0.0355, 0.3215, 0.8851], ["C", "2i", 0.1106, 0.5791, 0.327], ["C", "2i", 0.1369, 0.8549, 0.2576], ["C", "2i", 0.1702, 0.7335, 0.353], ["Br", "2i", 0.2839, 0.7815, 0.5216], ["Cl", "2i", 0.371, 0.8169, 0.8457]], "relaxed_in": "r²SCAN+rVV10", "starting_structure": "a measured one from the Crystallography Open Database"}, "values": {"filled_shells": {"N 2p": {"electrons_per_atom": 3.4, "centre_eV": -6.22, "lower_mark_eV": -10.6, "upper_mark_eV": -3.0}, "H 1s": {"electrons_per_atom": 0.6, "centre_eV": -6.67, "lower_mark_eV": -10.0, "upper_mark_eV": -4.3}, "Pt 5d": {"electrons_per_atom": 8.5, "centre_eV": -1.81, "lower_mark_eV": -5.5, "upper_mark_eV": -0.2}, "C 2p": {"electrons_per_atom": 2.6, "centre_eV": -5.73, "lower_mark_eV": -9.7, "upper_mark_eV": -2.1}, "Br 4p": {"electrons_per_atom": 5.0, "centre_eV": -3.15, "lower_mark_eV": -6.3, "upper_mark_eV": -1.6}, "Cl 3p": {"electrons_per_atom": 5.5, "centre_eV": -2.46, "lower_mark_eV": -4.7, "upper_mark_eV": -0.5}}, "shares_within_0.3_eV_of_the_valence_band_top_percent": {"Pt 5d": 59, "Cl 3p": 35, "C 2p": 1, "the rest": 4}, "shares_within_0.3_eV_of_the_conduction_band_bottom_percent": {"C 2p": 69, "N 2p": 24, "Br 4p": 1, "Cl 3p": 1, "the rest": 5}, "shares_of_the_highest_filled_state_percent": {"Pt 5d": 65, "Cl 3p": 22, "N 2p": 2, "C 2p": 1, "the rest": 10}, "shares_of_the_lowest_empty_state_percent": {"C 2p": 67, "N 2p": 25, "Cl 3p": 1, "Br 4p": 1, "the rest": 6}}, "ground_state": {"method": "r²SCAN+rVV10", "program": "our DFT code", "energy_above_hull_meV_per_atom": 287, "magnetic_order": "none"}, "notes_on_the_results": {"notes": ["What a shell has below the lowest energy that is counted, as in the 2s bands of N, O and F, is left out, so its count can be short. That limit may run through a band here, so the marks and centres of N 2p may depend on it."]}, "run_times": {"this_property": ["Our DFT code, r²SCAN+rVV10 single point with density of states (25 atoms, 63 k-points, 630-point k-mesh for the density of states): 56 s on 16 vCPUs (AMD EPYC)."]}}